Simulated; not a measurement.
{"formula": "C2H6O2", "space_group": "P2_12_12_1", "property": "lattice thermal conductivity", "of": {"temperature_K": 300}, "method": {"name": "the phonons' Boltzmann equation with three-phonon, four-phonon and isotope scattering, and wave-like tunnelling between branches, on forces from r²SCAN+rVV10", "program": "The DFT code, phono3py 4.13 and FourPhonon 1.3, with our own scripts for the force constants", "known_error": "In our tests near 300 K, some in PBEsol, crystals that were too anharmonic for this method or had imaginary modes came out at 0.3 to 4 times the measured value."}, "notes": ["An element's sites are numbered in the order in which the structure lists them.", "Wavevectors q are in the reciprocal axes of the conventional cell.", "The remaining notes are on the crystal's structure and ground state.", "In a crystal of molecules, the gap in r²SCAN+rVV10 was typically 35 to 45% narrower than by G₀W₀ in our tests."], "caution": "Some of these results are doubtful; see the notes after them.", "values": {"conductivity_W_per_m_K": null}, "structure": {"cell": {"a": 4.803, "b": 6.724, "c": 9.124}, "sites": [["C", "4a", 0.0257, -0.0099, 0.3712], ["C", "4a", 0.1009, 0.9786, 0.5315], ["H", "4a", 0.0122, 0.8437, 0.5798], ["H", "4a", 0.0934, 0.6014, 0.8026], ["H", "4a", 0.1069, 0.8591, 0.3144], ["H", "4a", 0.122, 0.1219, 0.3224], ["H", "4a", 0.1612, 0.3726, 0.6228], ["H", "4a", 0.1717, 0.0289, 0.0421], ["O", "4a", 0.0054, 0.649, 0.894], ["O", "4a", 0.2318, 0.5056, 0.6502]], "relaxed_in": "r²SCAN+rVV10", "starting_structure": "a measured one from the Crystallography Open Database"}, "ground_state": {"method": "r²SCAN+rVV10", "program": "dft", "energy_above_hull_meV_per_atom": 157, "magnetic_order": "none"}, "notes_on_the_results": {"notes": ["The conductivity isn't settled, since the calculation gives its phonons a mean width of 31.8% of their frequencies, counting none as over 100%, which is too wide for the method, whose limit is 8%. That width may be the method's error, since the crystal has stiff bonds, with phonons up to 3355 cm⁻¹, and where such bonds swing, as in a molecular ion, this method can overstate four-phonon scattering. Without four-phonon scattering, whose calculated rates are unsure once they are so high, the mean width would be 4.3%. The fitted force constants give no imaginary phonon.", "Much of the heat would pass by tunnelling between modes, which this method overestimates in a crystal of weakly bound layers, chains or molecules. The solution itself came to 2.23 W/(m K), as a mean over directions. That and the figures below may be far off, and count as no values. In our tests, crystals that were too anharmonic mostly came out at 0.4 to 0.9 times their measured conductivities, but CuI at 4 times. The force constants were fitted to the forces in 70 randomly displaced supercells, with Born charges found by perturbation theory with r²SCAN.", "By direction, the solution came to 2.39 W/(m K) along a, 2.59 along b and 1.73 along c. The lowest isn't settled, since much of it is tunnelling between modes, which this method overestimates across weakly bound layers or chains. The middle principal value, 2.39, may be too high, since 88% of it is tunnelling between modes, which this method overestimates across weakly bound chains or molecules.", "The heat capacity is 1.89 MJ/(m³ K). In displacements as large as classical thermal motion's, the cubic forces are 14% of the harmonic ones. The strongest bonds set that figure, which says little of a loosely held atom. Over all the modes, most of which carry little heat, the phonons' widths are on average 31.8% of their frequencies, and would be 4.3% without four-phonon scattering. Four-phonon collisions make 51% of the scattering of those that carry the heat.", "Half of the heat is carried by phonons below 40 cm⁻¹, and nine tenths below 142, in a spectrum that reaches 3355 and whose widest gap runs from 1518 to 2991. Half is carried by free paths of over 2.5 nm, in modes that hold 0.99% of the heat capacity. Half is carried by phonons that are faster than 2.2 km/s, and half by those that live longer than 1.0 ps. These medians follow whichever modes still carry the heat, so more scattering can raise them.", "By frequency, in steps of 50 cm⁻¹ from zero, the shares of the heat are 58, 27, 5, 2, 2 and 1%, with 5% above 300. By branch, counted from the lowest at each wavevector, the first 6 carry 30, 32, 15, 4, 2 and 2%, and the other 114 together 17%.", "These are the 8 modes with the largest shares of the heat on this mesh of 105 wavevectors, each with its number of equivalent wavevectors, its frequency, speed and lifetime, and their joint share: branch 2 at q = (1/7, 1/5, 0), ×4, 35 cm⁻¹, 2.8 km/s, 2.2 ps, 6.0%; branch 2 at q = (0, 1/5, 0), ×2, 26 cm⁻¹, 2.6 km/s, 4.3 ps, 5.7%; branch 1 at q = (1/7, 0, 0), ×2, 27 cm⁻¹, 2.6 km/s, 4.0 ps, 5.4%; branch 3 at q = (1/7, 0, 0), ×2, 38 cm⁻¹, 3.6 km/s, 2.0 ps, 5.0%; branch 2 at q = (1/7, 0, 0), ×2, 32 cm⁻¹, 3.1 km/s, 2.4 ps, 4.5%; branch 1 at q = (0, 1/5, 1/3), ×4, 40 cm⁻¹, 2.3 km/s, 1.8 ps, 3.8%; branch 2 at q = (0, 0, 1/3), ×2, 34 cm⁻¹, 2.6 km/s, 1.8 ps, 3.4%; branch 1 at q = (1/7, 1/5, 0), ×4, 31 cm⁻¹, 2.3 km/s, 1.8 ps, 3.3%. The modes nearest Γ also stand for the longer waves that the mesh misses, so their shares, and those of the lowest frequencies, depend on the mesh. The four-phonon rates are sampled at random, so the lifetime and share of a mode that is scattered mostly that way can be far off.", "It would be 17% higher without four-phonon scattering, the same with one isotope of each element, and the same by relaxation times. Tunnelling between modes gives 90% of it, or 2.0 W/(m K), which is left out of the shares of the heat above. Our own correction for the longest sound waves, which phono3py's mesh samples poorly, gives 2% of the conductivity. In grains of 100 nm, whose walls scatter every phonon, it is 2.23 W/(m K), or 100% as much. That includes 2.0 W/(m K) of tunnelling, which was calculated again with the walls' scattering added to the modes' widths. Of the heat in those grains, tunnelling aside, half is carried below 41 cm⁻¹ and nine tenths below 152, and the lowest three branches carry 75%. Tunnelling isn't calculated again for the mean values without four-phonon scattering and with one isotope of each element, but is held at 2.0 W/(m K).", "By the fitted force constants, the lowest optical mode at Γ is 51 cm⁻¹, moving the atoms mostly along c, with 54% of its kinetic energy on O (39% on O2 and 15% on O1) and 37% on C (21% on C1 and 17% on C2); and the lowest mode of the waves that double the cell, at q = (0, 1/2, 0), is 34 cm⁻¹, moving the atoms mostly along c, with 57% of its kinetic energy on O (32% on O2 and 25% on O1) and 35% on C (19% on C1 and 16% on C2). Under 40 cm⁻¹ the fit can be off by tens of cm⁻¹, and can hide a weak instability. A mode can be low because its atoms are heavy, so these shares needn't show which atom is held most loosely.", "At 300 K its phonons are strongly damped. Heat then also shifts their frequencies, which is left out, and can change the value by a third or more. The widths and the four-phonon share may be too high, and the conductivity too low, since the crystal has stiff bonds, with phonons up to 3355 cm⁻¹, and where such bonds swing, as in a molecular ion, this method can overstate four-phonon scattering. Hydrogen's zero-point motion is large, and its effect on the force constants is left out. In our test, r²SCAN gave LiH 1.5 times its measured conductivity, and NaH 3 times a pressed pellet's.", "In its harmonic spectrum, by frozen waves, a mode at Γ or on the zone's boundary is too soft, beside the calculation's noise, to be sure of its frequency or that it's real.", "The remaining notes are on the crystal's structure and ground state.", "Its volume ends 8% smaller than in the measured structure from which it began. The calculation leaves out thermal and zero-point expansion."]}, "run_times": {"this_property": ["Drawing of randomly displaced supercells: 7 s on 4 vCPUs (AMD EPYC).", "r²SCAN+rVV10 single point, 74 runs: from 4 s (120 atoms, 4 k-points) to 33 s (200 atoms, 4 k-points) on 16 vCPUs, summing to 15 min.", "r²SCAN DFPT permittivity and Born charges with their ground state (40 atoms, 36 k-points, further k-points of its own for the field's response): 14 s on 16 vCPUs (Intel Xeon).", "phono3py and FourPhonon, phonon Boltzmann transport with three-phonon scattering and randomly sampled four-phonon processes, after a fit of force constants to given forces (40 atoms, 105 three-phonon q-points): 15 min on 16 vCPUs (AMD EPYC).", "Together these used 8.2 vCPU-hours."]}}